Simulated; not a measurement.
{"formula": "Ta3Pt", "space_group": "Pm-3n", "property": "optical response and colour of a metal", "method": {"name": "r²SCAN", "program": "dft", "known_error": "In our tests on 21 metals, its reflectance near 633 nm missed the measured one by 4 percentage points in the median, but by 19 to 28 in copper, TiN and AuAl₂, and in an earlier test by 38 in VN."}, "notes": ["The spectrum is that of independent particles, without local fields or spin–orbit coupling. The free electrons' damping isn't calculated, but taken as 0.1 eV. The transitions between bands are smeared by 0.1 eV, and their lifetimes, which would smooth peaks and dips, are left out.", "A reflectance is a flat surface's at normal incidence, and the colour is that of its mirror reflection in daylight. They and ε are means over polarisations. The film is free-standing and has that mean ε, and the sunlight is AM1.5G. The sphere is far smaller than the wavelength, and a value for a range is a mean over photon energy.", "The lowest plasmon is taken as the first energy at which ε₁ rises through zero with an ε₂ under 2, or under 5 if that zero is sharp. The strongest peak of energy loss can lie far higher. Over 8 eV ε₁ often grazes zero, so the plasmon can be many eV wide, and another zero could have counted. Its energy hasn't been tested against measurement."], "structure": {"cell": {"a": 5.164}, "sites": [["Ta", "6c", 0.25, 0, 0.5], ["Pt", "2a", 0, 0, 0]], "relaxed_in": "r²SCAN", "starting_structure": "a calculated one from the Alexandria database"}, "values": {"unscreened_plasma_energy_of_free_electrons_eV": 3.15, "lowest_plasmon_eV": 16.47, "interband_onset_eV": null, "reflectance_percent": {"450 nm": 67, "550 nm": 62, "633 nm": 62, "650 nm": 62}, "permittivity_at_633_nm": {"ε1": 1.7, "ε2": 36}, "interband_ε2": {"0.5 eV": 85, "0.75 eV": 53, "1 eV": 45, "1.25 eV": 40, "1.5 eV": 41, "2 eV": 35, "3 eV": 17, "5 eV": 11}, "colour_CIELAB": {"L*": 83, "a*": 0, "b*": -3, "C*": 4}, "sunlight_absorbed_by_an_opaque_piece_percent": 36, "daylight_through_a_10_nm_film_percent": 12, "absorption_of_a_small_sphere_in_water_um2_per_um3": {"400 to 700 nm": 9.5, "700 to 1350 nm": 3.3}, "mean_interband_ε2_from_800_to_2500_nm": 49}, "ground_state": {"method": "r²SCAN", "program": "dft", "energy_above_hull_meV_per_atom": 0, "magnetic_order": "none"}, "notes_on_the_results": {"notes": ["The DFT code found the electrons' ground state again for the spectrum, with its own PAW datasets, at the structure that an earlier build had relaxed. The spectrum's ε₁ includes, at each photon energy, the part from the empty bands above those that are summed, and from the atoms' cores where their datasets allow that.", "The mean ε₁ first rises through zero at 0.76 eV, but with an ε₂ of 55 that is too damped to count as a plasmon. The lowest zero that is sharp, or has little loss, is the plasmon at 16.47 eV.", "Up to 8 eV, the mean ε₂ of the transitions between bands has local peaks of 12 at 4.9 eV and 11 at 7.1 eV. It is already over 1 at 0.3 eV, the lowest energy that is looked at, so no onset is given. A clear window, in which it stays under 1 just above the plasmon, is looked for only where the plasmon lies under 5 eV.", "Between 0.5 and 5 eV, a small sphere of it in water absorbs with its most prominent peak at 3.87 eV, where its cross-section for each volume is 56 μm² per μm³ and ε is −2.8 + 7.4i. The sphere's plasmon needs ε₁ near −3.5 and a small ε₂."]}, "run_times": {"this_property": ["r²SCAN single point with independent-particle optics (8 atoms, 500 k-points, 83 empty bands, k·p interpolation between the k-points): 19 s on 16 vCPUs (Intel Xeon)."]}}